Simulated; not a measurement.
{"formula": "RhCuGa4", "space_group": "I4_1/amd", "property": "plasma frequency and Fermi velocity", "method": {"name": "r²SCAN", "program": "The DFT code and BoltzTraP2 26.3.1", "known_error": "In our tests on 28 metals, its plasma frequencies missed the measured ones by 13% in the median and were mostly too high, most of all in the magnets Fe and FeSn, at 1.7 and 2.6 times the measured."}, "notes": ["BoltzTraP2 interpolated the bands from 13966 irreducible k-points. The sums over the Fermi surface are at 300 K, without spin–orbit coupling. The plasma frequency is Drude's, unscreened. All electrons are taken to have one mean free path λ, which isn't calculated. Correlations that make electrons heavier are left out."], "structure": {"origin_choice": 2, "cell": {"a": 5.779, "c": 11.691}, "sites": [["Rh", "4a", 0, 0.75, 0.125], ["Cu", "4b", 0, 0.25, 0.375], ["Ga", "16f", 0.2526, 0, 0]], "relaxed_in": "r²SCAN", "starting_structure": "a calculated one from the Alexandria database"}, "values": {"plasma_frequency_eV": 6.77, "rms_fermi_velocity_1e5_m_per_s": 8.48, "resistivity_times_mean_free_path_1e-16_ohm_m2": 9.5, "lowest_plasma_frequency_eV": 6.5, "highest_plasma_frequency_eV": 6.91, "resistivity_times_mean_free_path_along_best_axis_1e-16_ohm_m2": 9.18, "resistivity_times_mean_free_path_along_worst_axis_1e-16_ohm_m2": 10.2}, "ground_state": {"method": "r²SCAN", "program": "dft", "energy_above_hull_meV_per_atom": 40, "magnetic_order": "none"}, "notes_on_the_results": {"notes": ["The plasma frequency is 6.91 eV in the ab plane and 6.50 along c, with a root mean square of 6.77. On their own k-mesh, these sums have 0.40 states per eV and atom at the Fermi level.", "The resistivity times λ is 9.18 × 10⁻¹⁶ Ω m² in the ab plane and 10.2 along c, with a harmonic mean of 9.50.", "The remaining notes are on the crystal's structure and ground state.", "The crystal's relaxation began in space group C2/c with 12 atoms in the primitive cell, and ended within 0.03 Å of the higher symmetry of space group I4_1/amd."]}, "run_times": {"this_property": ["r²SCAN single point with band energies, 26 runs (12 atoms, 245 k-points): from 12 s (bands at 113 k-points) to 85 s (bands at 1,270 k-points) on 16 vCPUs, summing to 20 min.", "BoltzTraP2, band interpolation and Boltzmann transport, 4 runs (12 atoms, 7 bands): from 7 s (113 irreducible k-points) to 25 s (2,186 irreducible k-points) on 4 vCPUs (AMD EPYC), summing to 50 s.", "BoltzTraP2, band interpolation and Boltzmann transport, 2 runs (12 atoms, 7 bands): 2.0 min (6,354 irreducible k-points) and 6.4 min (13,966 irreducible k-points) on 32 vCPUs (AMD EPYC).", "Together these used 9.9 vCPU-hours."]}}